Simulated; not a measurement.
{"material": "amorphous SiO₂/largely crystalline HfO₂ with an oxide layer of 75% Zr and 25% Hg", "family": "dipole layers between amorphous silica and largely crystalline hafnia", "design": {"dopant": "Zr", "codopant": "Hg", "share": 25}, "added_cations_1e14_per_cm2": {"Hg": 1.81, "Zr": 5.44}, "method": "Learned potentials made this structure. NEP89 quenched the two films, and PET-MAD relaxed them, and then, with every mass set to 25 u, melted the middle of the stack at 5000 K, held it at 3200 K for 4.5 ps, cooled it to 1400 K in 9 ps and then to 100 K, and relaxed it. r²SCAN at 500 eV (PAW, Γ point, dipole correction) then relaxed it for up to 12 steps, towards 0.12 eV/Å. Atoms tagged 0 stayed where the potentials put them, and those tagged 2 moved as one body. The undoped stacks' and crystalline oxides' values were calculated beforehand in the DFT code, with the same PAW files. A threshold shift is the vacuum step of a blank, which is the same stack with a layer of HfO₂, less this stack's.", "check_against_measurements": "This method missed its check: for six elements, differences between mean shifts were 0.32 V off, where 0.25 was allowed and predicting no change gives 0.44. That supports a large change's direction, and not its size. The other quantities are unchecked. No measured shift was compared for Hg. No measured shift was compared for Zr.", "limits": "There is no silicon channel, gate metal or fixed charge, and the layer was put at the interface by hand. The potentials have no explicit long-range electrostatics. PET-MAD's energies favour large dipoles more than r²SCAN's do, so it probably exaggerates differences between layers. The slab's free faces can set its gap. The melt's height is fixed by an assumed volume for each oxide, which the added thickness mostly repeats.", "note": "This is one small glass. Its step scatters from glass to glass by 0.6 to 1.2 V, depending on the layer, so only the mean of many is a prediction. A state's shares are as the DFT code divides it among the atoms, and another division would give other shares.", "zero_of_the_shifts": "The blank only adds HfO₂ to HfO₂, which should shift nothing, yet its vacuum step lies 0.26 ± 0.05 V from that of the stack with no layer, for an unknown cause. So the zero of these shifts is unsure by about that much, and those from the blank were mostly more negative than the measured ones.", "threshold_shift_of_all_cells_V": {"mean": -0.465, "standard_error": 0.078, "cells": 104, "mean_from_the_stack_with_no_layer": -0.166}, "r2SCAN": {"vacuum_step_hafnia_less_silica_eV": -0.951, "slab_gap_eV": 3.986, "highest_filled_state_shares": {"Si": 0.0, "O": 0.89, "Hf": 0.0, "Zr": 0.03, "Hg": 0.07}, "lowest_empty_state_shares": {"Si": 0.04, "O": 0.51, "Hf": 0.02, "Zr": 0.2, "Hg": 0.22}, "threshold_shift_V": -0.522, "largest_force_left_eV_per_angstrom": 0.103, "dopants": {"Hg": {"effective_coordination_number": 1.99, "oxygen_bond_angstrom": 1.963, "share_of_its_oxygens_on_Si": 0.25, "share_of_its_oxygens_on_Hf": 0.0}, "Zr": {"effective_coordination_number": 4.57, "oxygen_bond_angstrom": 2.026, "share_of_its_oxygens_on_Si": 0.36, "share_of_its_oxygens_on_Hf": 0.48}}, "Si_O_Si_bridges": 42, "oxygens_on_one_Si": 12, "O_O_bonds": 0}, "structure_from_the_learned_potentials": {"cell_angstrom": [10.5, 10.5, 29.0], "elements": "Si Si O O O O O Si O O Si O O O Si O O O Si O O Si Si O O O O Si O O O O Si O Si O Si O Si O O O O O Si O Si Si Si O O Si Si O O O O O O Si O O O O O Si O Si Si O Si O O O O Hf O Hf Hf Hf O O O O O O Hf Hf Hf O O O Hf Hf Hf O O O O O Hf O O O O Hf Hf O O Hf O Hf O O O Hf Hf O O O Hf Hf O O Hf O Hf Hf O Hf O Hf O O O O O O O O O O O O O Zr O Zr O O Zr O Zr O O O O O Hg O Hg O O Zr Zr O", "tags": "0001110101000000110010010001101100011110110111111000000001011011000101102221221221121121121221121121222211112222121212121211112221221111111122221111111111111111111111", "positions_angstrom": [[7.484, 8.54, 6.113], [7.099, 0.85, 6.102], [1.597, 6.34, 5.771], [8.177, 2.557, 13.758], [4.088, 4.194, 12.271], [8.313, 1.399, 11.224], [4.735, 9.194, 8.78], [2.093, 7.807, 11.251], [6.748, 2.186, 5.235], [0.759, 7.065, 10.643], [2.865, 2.581, 6.238], [6.34, 3.605, 7.346], [8.898, 7.745, 6.16], [1.711, 3.65, 5.801], [1.023, 4.974, 6.412], [5.766, 0.5, 7.001], [3.16, 4.658, 9.94], [6.75, 6.078, 12.049], [5.43, 6.338, 5.877], [4.28, 2.982, 5.598], [8.234, 3.981, 11.526], [6.027, 9.98, 8.252], [9.657, 0.68, 7.932], [10.119, 4.661, 9.739], [5.428, 6.012, 7.492], [2.886, 7.628, 7.728], [1.308, 4.886, 8.014], [4.534, 2.681, 11.884], [8.678, 6.484, 10.437], [9.919, 5.189, 6.221], [6.726, 0.161, 9.551], [1.575, 5.019, 12.375], [6.574, 5.019, 8.129], [10.076, 2.051, 8.726], [5.82, 3.424, 5.805], [1.596, 2.764, 9.876], [7.788, 2.589, 12.175], [3.022, 2.134, 16.418], [2.977, 5.122, 11.514], [6.456, 7.503, 5.447], [6.121, 2.479, 12.349], [0.361, 4.274, 14.618], [7.07, 8.876, 7.661], [3.277, 6.703, 11.449], [7.587, 5.332, 10.924], [6.586, 4.852, 9.715], [0.932, 5.551, 13.82], [3.807, 0.723, 16.271], [8.151, 0.019, 10.352], [3.097, 2.569, 7.838], [2.08, 8.963, 5.642], [1.762, 10.338, 6.472], [2.645, 7.499, 6.123], [8.332, 1.097, 7.122], [2.472, 10.2, 7.916], [7.482, 9.965, 5.301], [10.321, 6.966, 8.171], [2.56, 8.868, 10.132], [4.007, 6.961, 5.434], [10.164, 6.326, 9.721], [1.402, 0.304, 18.083], [2.395, 1.121, 5.717], [9.296, 10.248, 9.201], [4.287, 2.387, 10.276], [0.201, 0.15, 6.801], [9.241, 6.435, 7.05], [7.943, 5.784, 7.741], [0.448, 3.495, 8.996], [3.154, 8.936, 8.65], [8.226, 9.303, 11.368], [3.11, 3.104, 9.4], [5.884, 4.93, 5.149], [5.675, 4.149, 21.834], [5.677, 7.65, 21.828], [8.202, 0.656, 22.029], [0.172, 7.599, 19.669], [8.2, 7.654, 22.026], [4.418, 0.649, 23.412], [5.475, 0.62, 19.696], [9.668, 4.152, 23.424], [2.948, 7.646, 22.019], [6.896, 7.64, 18.153], [6.812, 2.388, 20.175], [0.428, 0.662, 21.83], [1.611, 7.626, 18.239], [9.599, 3.692, 17.811], [4.42, 4.147, 23.417], [8.045, 2.346, 18.477], [2.867, 9.29, 18.541], [5.708, 2.401, 23.792], [5.704, 4.188, 14.976], [0.424, 4.15, 21.841], [9.668, 7.652, 23.413], [9.293, 7.529, 15.436], [0.195, 4.058, 19.652], [3.269, 2.395, 23.846], [1.554, 5.914, 20.207], [9.401, 0.694, 18.107], [0.46, 9.404, 23.775], [10.423, 1.686, 15.597], [1.837, 9.4, 22.308], [0.426, 7.648, 21.83], [2.952, 0.652, 22.021], [3.27, 9.397, 23.833], [4.09, 7.624, 18.176], [0.194, 0.639, 19.74], [8.117, 5.954, 18.234], [4.32, 7.889, 14.914], [8.519, 5.907, 23.845], [9.672, 0.653, 23.415], [5.679, 0.66, 21.832], [1.833, 2.4, 22.32], [6.994, 4.185, 18.316], [5.708, 9.4, 23.779], [4.366, 2.383, 19.71], [7.084, 5.902, 22.317], [5.528, 4.21, 19.713], [8.2, 4.153, 22.038], [2.791, 9.996, 15.901], [3.27, 5.902, 23.843], [5.524, 7.656, 19.711], [7.087, 9.404, 22.316], [1.584, 2.349, 20.02], [5.139, 0.928, 15.393], [8.142, 9.372, 18.355], [9.518, 2.387, 19.984], [4.417, 7.647, 23.407], [1.832, 5.897, 22.32], [8.521, 9.403, 23.844], [2.912, 5.971, 18.664], [0.459, 5.904, 23.791], [7.084, 2.403, 22.322], [4.291, 9.431, 19.967], [1.636, 4.312, 18.218], [9.552, 5.762, 19.687], [8.792, 9.465, 16.377], [6.828, 5.956, 20.14], [6.874, 0.602, 18.26], [9.556, 9.373, 19.865], [4.137, 0.412, 17.904], [8.521, 2.402, 23.851], [5.708, 5.901, 23.784], [0.46, 2.399, 23.794], [2.949, 4.148, 22.035], [8.679, 5.741, 16.263], [2.914, 2.708, 18.308], [4.31, 5.932, 20.094], [9.519, 3.438, 15.747], [5.438, 8.644, 12.243], [9.417, 7.638, 18.018], [2.421, 8.254, 14.595], [1.593, 9.382, 20.18], [7.209, 7.982, 12.448], [0.561, 8.694, 15.49], [7.714, 2.502, 16.362], [2.137, 6.27, 14.66], [3.703, 1.62, 12.763], [7.791, 7.977, 14.301], [4.488, 10.309, 12.508], [6.822, 9.366, 20.147], [5.066, 6.066, 14.928], [10.218, 6.64, 13.823], [4.149, 4.367, 18.127], [0.101, 10.478, 16.444], [6.383, 2.449, 14.898], [1.958, 8.582, 12.66]]}, "structure_after_r2SCAN": {"cell_angstrom": [10.5, 10.5, 29.0], "elements": "Si Si O O O O O Si O O Si O O O Si O O O Si O O Si Si O O O O Si O O O O Si O Si O Si O Si O O O O O Si O Si Si Si O O Si Si O O O O O O Si O O O O O Si O Si Si O Si O O O O Hf O Hf Hf Hf O O O O O O Hf Hf Hf O O O Hf Hf Hf O O O O O Hf O O O O Hf Hf O O Hf O Hf O O O Hf Hf O O O Hf Hf O O Hf O Hf Hf O Hf O Hf O O O O O O O O O O O O O Zr O Zr O O Zr O Zr O O O O O Hg O Hg O O Zr Zr O", "tags": "0001110101000000110010010001101100011110110111111000000001011011000101102221221221121121121221121121222211112222121212121211112221221111111122221111111111111111111111", "positions_angstrom": [[7.484, 8.54, 6.113], [7.099, 0.85, 6.102], [1.597, 6.34, 5.771], [8.253, 2.351, 13.622], [4.243, 4.122, 12.169], [8.445, 1.334, 11.113], [4.735, 9.194, 8.78], [2.108, 7.697, 11.202], [6.748, 2.186, 5.235], [0.763, 6.976, 10.625], [2.865, 2.581, 6.238], [6.34, 3.605, 7.346], [8.898, 7.745, 6.16], [1.711, 3.65, 5.801], [1.023, 4.974, 6.412], [5.766, 0.5, 7.001], [3.337, 4.578, 9.818], [6.683, 5.961, 11.992], [5.43, 6.338, 5.877], [4.28, 2.982, 5.598], [8.276, 3.929, 11.498], [6.027, 9.98, 8.252], [9.657, 0.68, 7.932], [10.079, 4.634, 9.689], [5.428, 6.012, 7.492], [2.886, 7.628, 7.728], [1.308, 4.886, 8.014], [4.608, 2.575, 11.844], [8.659, 6.446, 10.438], [9.919, 5.189, 6.221], [6.74, 0.154, 9.539], [1.667, 4.702, 12.101], [6.574, 5.019, 8.129], [10.076, 2.051, 8.726], [5.82, 3.424, 5.805], [1.612, 2.788, 9.87], [7.868, 2.491, 12.053], [3.163, 1.464, 16.091], [3.101, 5.0, 11.387], [6.456, 7.503, 5.447], [6.211, 2.306, 12.202], [0.45, 3.688, 14.268], [7.07, 8.876, 7.661], [3.297, 6.592, 11.383], [7.593, 5.26, 10.901], [6.606, 4.779, 9.695], [0.999, 5.034, 13.586], [3.968, 0.07, 16.009], [8.172, -0.06, 10.309], [3.097, 2.569, 7.838], [2.08, 8.963, 5.642], [1.762, 10.338, 6.472], [2.645, 7.499, 6.123], [8.332, 1.097, 7.122], [2.472, 10.2, 7.916], [7.482, 9.965, 5.301], [10.321, 6.966, 8.171], [2.554, 8.808, 10.123], [4.007, 6.961, 5.434], [10.144, 6.291, 9.704], [1.528, -0.32, 17.763], [2.395, 1.121, 5.717], [9.313, 10.183, 9.156], [4.252, 2.224, 10.272], [0.201, 0.15, 6.801], [9.241, 6.435, 7.05], [7.943, 5.784, 7.741], [0.461, 3.492, 8.979], [3.154, 8.936, 8.65], [8.161, 9.239, 11.347], [3.14, 3.024, 9.387], [5.884, 4.93, 5.149], [5.798, 3.445, 21.489], [5.8, 6.945, 21.483], [8.325, -0.049, 21.683], [0.301, 6.911, 19.309], [8.322, 6.95, 21.68], [4.541, -0.055, 23.066], [5.595, -0.068, 19.375], [9.791, 3.447, 23.078], [3.071, 6.942, 21.674], [7.031, 6.938, 17.821], [6.926, 1.695, 19.838], [0.55, -0.042, 21.485], [1.736, 6.933, 17.884], [9.637, 3.126, 17.526], [4.542, 3.443, 23.072], [8.16, 1.676, 18.162], [2.989, 8.603, 18.189], [5.831, 1.697, 23.446], [5.649, 3.55, 14.958], [0.547, 3.445, 21.495], [9.791, 6.948, 23.067], [9.389, 6.943, 15.239], [0.304, 3.386, 19.321], [3.392, 1.691, 23.501], [1.679, 5.221, 19.856], [9.52, 0.06, 17.808], [0.583, 8.7, 23.429], [10.464, 1.138, 15.296], [1.959, 8.696, 21.962], [0.549, 6.944, 21.485], [3.075, -0.052, 21.676], [3.392, 8.693, 23.487], [4.213, 6.926, 17.836], [0.317, -0.032, 19.415], [8.248, 5.22, 17.918], [4.449, 7.281, 14.706], [8.641, 5.203, 23.5], [9.794, -0.051, 23.07], [5.802, -0.045, 21.487], [1.955, 1.695, 21.975], [7.07, 3.495, 17.984], [5.831, 8.696, 23.434], [4.474, 1.697, 19.411], [7.207, 5.198, 21.972], [5.624, 3.513, 19.38], [8.323, 3.448, 21.692], [2.968, 9.317, 15.715], [3.393, 5.198, 23.498], [5.645, 6.956, 19.363], [7.21, 8.7, 21.97], [1.698, 1.66, 19.697], [5.299, 0.234, 15.116], [8.239, 8.685, 18.036], [9.64, 1.72, 19.668], [4.54, 6.942, 23.062], [1.955, 5.192, 21.974], [8.644, 8.698, 23.498], [3.033, 5.266, 18.321], [0.582, 5.2, 23.446], [7.207, 1.699, 21.977], [4.414, 8.73, 19.612], [1.739, 3.599, 17.882], [9.677, 5.106, 19.376], [8.902, 8.878, 16.103], [6.953, 5.256, 19.794], [6.996, -0.089, 17.943], [9.685, 8.672, 19.49], [4.266, -0.214, 17.631], [8.643, 1.698, 23.506], [5.831, 5.196, 23.438], [0.583, 1.695, 23.449], [3.072, 3.444, 21.689], [8.751, 5.059, 15.901], [3.022, 1.997, 18.003], [4.426, 5.24, 19.753], [9.558, 2.912, 15.403], [5.361, 8.529, 12.231], [9.542, 6.924, 17.614], [2.538, 7.678, 14.432], [1.717, 8.684, 19.822], [7.147, 7.854, 12.398], [0.668, 8.095, 15.298], [7.794, 1.832, 16.077], [2.2, 5.7, 14.471], [3.814, 1.578, 12.816], [7.879, 7.537, 14.152], [4.458, 10.221, 12.461], [6.941, 8.666, 19.811], [5.101, 5.444, 14.824], [10.289, 6.113, 13.596], [4.25, 3.656, 17.807], [0.175, 9.928, 16.144], [6.42, 1.893, 14.683], [1.988, 8.402, 12.636]]}, "run_times": ["melt and quench of 2 cells with the learned potential PET-MAD, 64 runs (166 atoms): 2,075 to 6,027 s each on 4 vCPUs (AMD EPYC, Intel Xeon).", "r²SCAN relaxation, 120 runs (166 atoms): 161 to 1,134 s each on 16 vCPUs (AMD EPYC, Intel Xeon).", "HSE06 single point, 3 runs (166 atoms): 475 to 554 s each on 16 vCPUs (AMD EPYC)."]}